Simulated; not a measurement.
{"series": "A molecule breaks one of a surface atom's bonds (the etchant: HF; the proton's relay: NH₃; the surface: amorphous SiO₂ with 4.1 OH per nm²; the site: 2; the atom's end groups at first: F₂; the kind of bond: one to the solid; the earlier steps' gas: HF)", "what_changes": "the number of earlier steps on that atom", "about": "These values are gathered from the members' own records, and the series may have further members that aren't given here. A pair of members is compared in the methods that have both. The methods disagree on it if two put it in opposite orders, each by more than any stated margin, and it's otherwise too close to tell if one is within that margin. Signs are counted likewise. A percentage is null where the mean size is within the margin. Agreement between methods doesn't show that they're right.", "quantities": [{"quantity": "the adsorption energy, in eV", "methods_and_checks": ["Plane-wave PAW DFT on slabs in the DFT code, with no zero-point terms. A learned potential proposed the structures, r²SCAN+rVV10 converged them, and any other method is a single point on those. Where 17 saddles from the same search were set against experiments, mostly for small molecules on silicon and metals, r²SCAN+rVV10's energy from the gas was off by 0.38 eV on average (70% of their mean size), and too low in 16. Against seven measured activation energies of eliminations from silanes, halodisilanes and germanes in the gas, r²SCAN+rVV10 with zero-point terms was off by 0.18 eV on average (8%), and missed our mark on the changes between like reactions (0.28 eV off, or about 100% of their mean size). On those molecules ωB97M-V (7%) and CCSD(T) (5%) met our marks. The highest step of one atom's removal didn't predict the measured activation energies of eight whole etches of Si and SiO₂, and missed our mark. Three of those, all by halogens or their atoms, had a stage for which no path to a stable product was found, and the other five were off by 0.8 eV on average (about 80%). RPBE has no dispersion term, so can put a state that dispersion binds, as it does a large adsorbed molecule, far too high. The methods' agreement is therefore also counted without it. A value “on a cluster” is a hybrid's on the slab, corrected to the named method on a cluster that is cut from it, and so isn't independent of that hybrid's."], "members": [{"member": "0, (*O)₂SiF₂, bond to *O (a back bond)", "note": "Its own record lists a doubt. Its path starts with one bond already parted, for which no saddle was located. In its adsorbed complex a proton is shared or has passed to a base.", "r²SCAN+rVV10": -1.66, "CCSD(T) on a cluster": -1.32, "HSE06-D3(BJ)": -1.54, "rev-vdW-DF2": -1.59, "RPBE": -0.98, "ωB97M-V": -1.41}, {"member": "1, (*O)SiF₃, bond to *O (a back bond)", "note": "Its own record lists a doubt. Its path starts with one bond already parted, for which no saddle was located. In its adsorbed complex a proton is shared or has passed to a base.", "r²SCAN+rVV10": -1.71, "CCSD(T) on a cluster": -1.38, "HSE06-D3(BJ)": -1.6, "rev-vdW-DF2": -1.64, "RPBE": -1.05, "ωB97M-V": -1.47}], "agreement": {"margin": 0.03, "all methods but CCSD(T) on a cluster and RPBE": {"on_each_member's_sign": {"agree": 2, "disagree": 0}, "on_each_pair's_order": {"agree": 1, "disagree": 0}}, "all methods": {"on_each_member's_sign": {"agree": 2, "disagree": 0}, "on_each_pair's_order": {"agree": 1, "disagree": 0}}, "HSE06-D3(BJ) against r²SCAN+rVV10": {"on_each_member's_sign": {"agree": 2, "disagree": 0}, "on_each_pair's_order": {"agree": 1, "disagree": 0}, "mean_difference": 0.115, "mean_absolute_difference_as_percent_of_the_mean_size": 6.8, "mean_absolute_difference_in_changes_between_members_as_percent_of_their_mean_size": 20.0}, "rev-vdW-DF2 against r²SCAN+rVV10": {"on_each_member's_sign": {"agree": 2, "disagree": 0}, "on_each_pair's_order": {"agree": 1, "disagree": 0}, "mean_difference": 0.07, "mean_absolute_difference_as_percent_of_the_mean_size": 4.2, "mean_absolute_difference_in_changes_between_members_as_percent_of_their_mean_size": 0.0}, "ωB97M-V against r²SCAN+rVV10": {"on_each_member's_sign": {"agree": 2, "disagree": 0}, "on_each_pair's_order": {"agree": 1, "disagree": 0}, "mean_difference": 0.245, "mean_absolute_difference_as_percent_of_the_mean_size": 14.5, "mean_absolute_difference_in_changes_between_members_as_percent_of_their_mean_size": 20.0}, "CCSD(T) on a cluster against r²SCAN+rVV10": {"on_each_member's_sign": {"agree": 2, "disagree": 0}, "on_each_pair's_order": {"agree": 1, "disagree": 0}, "mean_difference": 0.335, "mean_absolute_difference_as_percent_of_the_mean_size": 19.9, "mean_absolute_difference_in_changes_between_members_as_percent_of_their_mean_size": 20.0}, "RPBE against r²SCAN+rVV10": {"on_each_member's_sign": {"agree": 2, "disagree": 0}, "on_each_pair's_order": {"agree": 1, "disagree": 0}, "mean_difference": 0.67, "mean_absolute_difference_as_percent_of_the_mean_size": 39.8, "mean_absolute_difference_in_changes_between_members_as_percent_of_their_mean_size": 40.0}}}, {"quantity": "the reaction energy, in eV", "methods_and_checks": ["Plane-wave PAW DFT on slabs in the DFT code, with no zero-point terms. A learned potential proposed the structures, r²SCAN+rVV10 converged them, and any other method is a single point on those. Where 17 saddles from the same search were set against experiments, mostly for small molecules on silicon and metals, r²SCAN+rVV10's energy from the gas was off by 0.38 eV on average (70% of their mean size), and too low in 16. Against seven measured activation energies of eliminations from silanes, halodisilanes and germanes in the gas, r²SCAN+rVV10 with zero-point terms was off by 0.18 eV on average (8%), and missed our mark on the changes between like reactions (0.28 eV off, or about 100% of their mean size). On those molecules ωB97M-V (7%) and CCSD(T) (5%) met our marks. The highest step of one atom's removal didn't predict the measured activation energies of eight whole etches of Si and SiO₂, and missed our mark. Three of those, all by halogens or their atoms, had a stage for which no path to a stable product was found, and the other five were off by 0.8 eV on average (about 80%). RPBE has no dispersion term, so can put a state that dispersion binds, as it does a large adsorbed molecule, far too high. The methods' agreement is therefore also counted without it. A value “on a cluster” is a hybrid's on the slab, corrected to the named method on a cluster that is cut from it, and so isn't independent of that hybrid's."], "members": [{"member": "0, (*O)₂SiF₂, bond to *O (a back bond)", "note": "Its own record lists a doubt. In its adsorbed complex a proton is shared or has passed to a base. It's to the lowest product found, which is at another bond or site than the path. The path's own is -0.32 eV in r²SCAN+rVV10.", "r²SCAN+rVV10": -0.53, "CCSD(T) on a cluster": -0.45, "HSE06-D3(BJ)": -0.48, "rev-vdW-DF2": -0.53, "RPBE": -0.57, "ωB97M-V": -0.48}, {"member": "1, (*O)SiF₃, bond to *O (a back bond)", "note": "Its own record lists a doubt. In its adsorbed complex a proton is shared or has passed to a base. It's to the lowest product found. The path's own is +0.02 eV in r²SCAN+rVV10.", "r²SCAN+rVV10": -0.16, "CCSD(T) on a cluster": -0.12, "HSE06-D3(BJ)": -0.12, "rev-vdW-DF2": -0.23, "RPBE": -0.55, "ωB97M-V": -0.12}], "agreement": {"margin": 0.03, "all methods but CCSD(T) on a cluster and RPBE": {"on_each_member's_sign": {"agree": 2, "disagree": 0}, "on_each_pair's_order": {"agree": 1, "disagree": 0}}, "all methods": {"on_each_member's_sign": {"agree": 2, "disagree": 0}, "on_each_pair's_order": {"agree": 0, "disagree": 0, "too_close_to_tell": 1}}, "HSE06-D3(BJ) against r²SCAN+rVV10": {"on_each_member's_sign": {"agree": 2, "disagree": 0}, "on_each_pair's_order": {"agree": 1, "disagree": 0}, "mean_difference": 0.045, "mean_absolute_difference_as_percent_of_the_mean_size": 13.0, "mean_absolute_difference_in_changes_between_members_as_percent_of_their_mean_size": 2.7}, "rev-vdW-DF2 against r²SCAN+rVV10": {"on_each_member's_sign": {"agree": 2, "disagree": 0}, "on_each_pair's_order": {"agree": 1, "disagree": 0}, "mean_difference": -0.035, "mean_absolute_difference_as_percent_of_the_mean_size": 10.1, "mean_absolute_difference_in_changes_between_members_as_percent_of_their_mean_size": 18.9}, "ωB97M-V against r²SCAN+rVV10": {"on_each_member's_sign": {"agree": 2, "disagree": 0}, "on_each_pair's_order": {"agree": 1, "disagree": 0}, "mean_difference": 0.045, "mean_absolute_difference_as_percent_of_the_mean_size": 13.0, "mean_absolute_difference_in_changes_between_members_as_percent_of_their_mean_size": 2.7}, "CCSD(T) on a cluster against r²SCAN+rVV10": {"on_each_member's_sign": {"agree": 2, "disagree": 0}, "on_each_pair's_order": {"agree": 1, "disagree": 0}, "mean_difference": 0.06, "mean_absolute_difference_as_percent_of_the_mean_size": 17.4, "mean_absolute_difference_in_changes_between_members_as_percent_of_their_mean_size": 10.8}, "RPBE against r²SCAN+rVV10": {"on_each_member's_sign": {"agree": 2, "disagree": 0}, "on_each_pair's_order": {"agree": 0, "disagree": 0, "too_close_to_tell": 1}, "mean_difference": -0.215, "mean_absolute_difference_as_percent_of_the_mean_size": 62.3, "mean_absolute_difference_in_changes_between_members_as_percent_of_their_mean_size": 94.6}}}]}